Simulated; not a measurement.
{"formula": "PbRuCl6", "space_group": "C2/m", "property": "electric field gradients and quadrupole couplings", "method": {"name": "r²SCAN+rVV10", "program": "dft", "known_error": "In our tests on 74 crystals, none a known magnet or with a U, 83 quadrupole couplings lay typically 10% from the measured ones, but small ones can be far off, and in four salts with nearly degenerate d orbitals Fe's Mössbauer splittings were mostly 1.6 to 3 times too large."}, "notes": ["The gradients are for atoms at rest. Vzz is the tensor's principal value of largest size. A coupling is the size of eQVzz/h, for the isotope's tabulated quadrupole moment Q (Stone, IAEA, INDC(NDS)-0833, 2021). A site's number counts its element's sites in the structure's order.", "Spin–orbit coupling is left out, which can move the gradients at and beside Pb. In our tests it moved some heavy elements' by next to nothing, and Bi's in Bi₂Se₃ by over half.", "We haven't compared a gradient at Pb with measurement, so the known error doesn't cover it.", "The gradients are those of the magnetic state, whose order, uneven filling of the orbitals or slight distortion can give a site a gradient or an asymmetry that the structure's symmetry forbids. Where it makes a site's atoms differ, the largest is given. An NQR line leaves out the hyperfine field of that order, which would split it.", "The remaining notes are on the crystal's structure and ground state.", "Without a U, the gap in r²SCAN+rVV10 of a compound with moments on an open d shell can be several times too narrow.", "The magnetic orders were compared without spin–orbit coupling, which is strong on Ru, and can change which is lowest.", "r²SCAN+rVV10 can choose the wrong magnetic order, or give one to a crystal that really has none."], "caution": "Some of these results are doubtful; see the notes after them.", "values": {"sites": {"Pb": {"Vzz_1e21_V_per_m2": -18.9, "asymmetry": 0.19}, "Ru": {"Vzz_1e21_V_per_m2": 15.7, "asymmetry": 0.87, "isotope": "101Ru", "quadrupole_coupling_size_MHz": 174, "highest_NQR_line_MHz": 47.1}, "Cl1": {"Vzz_1e21_V_per_m2": 13.6, "asymmetry": 0.57, "Vzz_axis": "towards a neighbouring Ru", "isotope": "35Cl", "quadrupole_coupling_size_MHz": 26.8, "highest_NQR_line_MHz": 14.1}, "Cl2": {"Vzz_1e21_V_per_m2": 15.6, "asymmetry": 0.86, "Vzz_axis": "towards a neighbouring Ru", "isotope": "35Cl", "quadrupole_coupling_size_MHz": 30.9, "highest_NQR_line_MHz": 17.3}}}, "structure": {"cell": {"a": 7.78, "b": 8.825, "c": 7.288, "beta": 119.84}, "sites": [["Pb", "2a", 0, 0, 0], ["Ru", "2c", 0, 0, 0.5], ["Cl", "4i", 0.2776, 0, 0.4663], ["Cl", "8j", 0.136, 0.1848, 0.7672]], "relaxed_in": "r²SCAN+rVV10", "starting_structure": "a calculated one from the Alexandria database"}, "ground_state": {"method": "r²SCAN+rVV10", "program": "dft", "energy_above_hull_meV_per_atom": 71, "magnetic_order": "antiferromagnetic"}, "notes_on_the_results": {"notes": ["By Löwdin's projections, Cl1's p orbital along the axis of Vzz holds 1.62 electrons, and the two across it 1.84 each on average; Cl2's p orbital along the axis of Vzz holds 1.62 electrons, and the two across it 1.87 each on average. These counts move charge from anions to cations, so they compare only between sites with like neighbours, and to about 0.03 electron. In our tests such counts followed large changes of a gradient, but not always those of about 10%.", "Where the asymmetry is near 1, Vzz's sign and axis say little."]}, "run_times": {"this_property": ["r²SCAN+rVV10 single point with electric field gradients (16 atoms, 90 k-points, spin-polarised): 29 s on 16 vCPUs (Intel Xeon).", "r²SCAN+rVV10 single point (16 atoms, 90 k-points, spin-polarised): 31 s on 16 vCPUs (Intel Xeon).", "Together these used 16 vCPU-minutes."]}}